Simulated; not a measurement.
{"title": "Selective deposition: MoCl₅ [molybdenum pentachloride] on a layer of the inhibitor hexyne [3-hexyne] on bare W(110)", "layer": {"each_molecule_binds_by": "hexyne → C₆H₉* + ½ H₂", "molecules_in_the_full_cell": 5, "molecules_per_nm2": 3.4, "note": "The layer is taken as given here, whether or not it would form and last at a process's temperature."}, "notation": "A star marks what is bound to the surface, and an inhibitor's group is written as its formula in square brackets.", "series": [{"series": "Selective deposition: MoCl₅ [molybdenum pentachloride] on a layer of hexyne [3-hexyne] on each surface", "what_changes": "the surface"}, {"series": "Selective deposition: each precursor on a layer of hexyne [3-hexyne] on bare W(110)", "what_changes": "the precursor"}, {"series": "Selective deposition: MoCl₅ [molybdenum pentachloride] on a layer of each inhibitor on bare W(110)", "what_changes": "the inhibitor"}], "method": {"slab": "The slab was cut from the bulk crystal, with 4 atomic layers. The lowest 2 are held at the bulk's places. Its pattern was then repeated in a wider cell. Learned potentials proposed the layer's packing. For this record DFT relaxed all but the 42 held atoms of the slab's 159 (W₈₄C₃₀H₄₅), in a periodic cell of 12.94 by 12.94 Å at 118° (1.48 nm²) that is 27.5 Å high. Those atoms and that height are the full layer's.", "dft": "Plane-wave PAW DFT, with a cutoff of 510 eV (around which the plane waves fade out), a 2×2 mesh of k-points shifted from Γ by 0.5 and 0.5 of a step, Gaussian smearing of 0.2 eV and a dipole correction. Each gas is one molecule in a box, at the same cutoff. Structures were converged on r²SCAN+rVV10's own forces, to 0.05 eV/Å, or at worst 0.1, unless a doubt says otherwise, by our optimiser, in which a learned potential only chooses the next point. Each energy is then a single point with a search for lower electronic states, magnetic ones included. The values in optB88-vdW and rev-vdW-DF2 are such single points on r²SCAN+rVV10's structures, and not those methods' own minima or saddles.", "search": "The structures were proposed by the potential PET-MAD (PET-MAD-S 1.6, learned from r²SCAN without spin), with D3(BJ) added. For binding, the whole precursor was dropped on the layer from up to 32 starts, and the lowest were briefly annealed with the layer. A reaction's own start counts as bound too, unless the potential's way in to it has a hump that would hinder it. A lower start behind such a hump is noted, or listed as a reaction if it binds by over 1.8 eV. Each search's energies count from the lowest, in DFT, of a few forms of the layer alone, among them any lower one that it had itself made. These reactions were searched, unless a note says otherwise: the sort that is fastest on the clean face and up to two others, at the roomiest places that the layer leaves, and the likeliest of a few sorts of attack on the inhibitor. For each, the precursor was lowered into the layer from up to 32 starts, held with its bonds half made, and annealed. The lowest structures were climbed to saddles, or scanned along those bonds. Where the top was low, the precursor was also drawn back out by stages, to look for a higher point on its way in. DFT then converged the best path's top and its products, but didn't follow the path between them. A saddle has a negative curvature in DFT along the reacting bonds, and may have soft unstable motions besides. Where none was reached, the top is a structure that springs held, without the springs' energy, which can lie above or below the true saddle. Where the way in has a top too, the values are for the one whose free energy at 500 K is estimated to be higher, and each rate takes whichever is higher by its own method and temperature. A second learned potential also annealed some of the best structures, and its structure is used where DFT found that clearly lower. A lower pose or path, or another reaction altogether, may exist.", "states": "All of these are r²SCAN+rVV10's, unless a key names another method. An atom's number is its place in the cell, and a bonded neighbour is any atom within about 1.3 times the sum of the covalent radii, which at a saddle can be a mere contact. Energies count from the surface before the step, with any arriving gas far away. Atoms' moments are Hirshfeld's. The dipole is the whole cell's, and is positive where its positive end is on top. The room above a site is the mean distance to the inhibitors' nearest heavy atom from points 1.5, 3 and 4.5 Å above it, each counted up to 6 Å. Positions are those of the precursor and the atoms that hold it, with the vacuum along +z.", "rates": "Rates are by transition-state theory, from each named method's energies on r²SCAN+rVV10's structures, with a value for each temperature. The spread is the range of the methods' logarithms. rev-vdW-DF2 and optB88-vdW are close kin, so their agreement shows little. Gases are ideal, with their translation, rigid rotation, symmetry number and spin. Vibrations from the clean face are r²SCAN+rVV10's harmonic ones for the same sort of state without the inhibitor, so they leave out any entropy that crowding takes. Estimated vibrations come from a rule of ours, which turns a gas's rigid motions into soft vibrations and is fitted to calculated ones, so their prefactors are only typical ones. On 919 calculated states, most of them outside that fit, it misses the free energy's thermal part by 12% on average (about 13-fold in a rate at 280 °C), and by far more with bulky ligands, so it's shifted to match a like calculated state where there is one. Every site is taken to cover 0.2 nm², to match the calculated one, to ignore its neighbours and to trap each molecule that strikes it while it's empty. Desorption follows from that by detailed balance. “At once” marks a constant over kT/h, about 10¹³ s⁻¹, where this theory fails and no spread is given. A reaction's rate is how fast an unreacted site is converted for good, if that were its only reaction. A product can fall back until its by-product leaves, or until a further step uses it up, which is assumed to take a second. Only the time that a site spends unreacted is counted, so a rate can exceed that step's. The rate includes the wait for a molecule, so it can't exceed the collisions, and methods that all reach that limit may still differ on the barrier. Tunnelling, other conformers and a weakly bound molecule's free gliding are left out, so the spread isn't the whole error. These are single steps on an ideal face, and not rates of growth. An unbonded top on the way in has a loose molecule's estimate, plus 0.14 eV at 500 K, which is the mean excess of six such tops' own vibrations on oxides."}, "known_errors": ["This method's transition states missed our check against measurements: r²SCAN+rVV10 put 18 of 19, mostly of small molecules on silicon and metals, lower against the gas than experiments do, and was off by 0.38 eV on average (76% of their mean size, or 3.7 decades in a rate at 250 °C), and rev-vdW-DF2 by 0.30 eV (59%). A second check judged r²SCAN+rVV10's mean errors by pass marks that we fixed beforehand. Its measurements are mostly of small molecules, and its desorptions mostly of weakly bound ones, near 200 K. The 55 free-energy barriers to desorption from metals were 22% off, mostly too high, which passes, but is no better than guessing one value for all (rev-vdW-DF2 was 30% off, mostly too low, and misses). Without Au and Ag r²SCAN+rVV10's error is 32%, which would miss. The 31 on bare oxides and graphite were 18% off, which passes (rev-vdW-DF2 was 29% off, and misses). The 20 prefactors of desorption were 1.5 decades off, mostly too high, which only just passes, but is no better than guessing one value for all. The 16 free-energy barriers to a first reaction on metals were 26% off, mostly too low, which misses (rev-vdW-DF2 was 26% off, mostly too low, and misses). The 14 free-energy barriers to a layer's decomposition on metals were 51% off, mostly too high, which misses, and is no better than guessing one value for all (rev-vdW-DF2 was 50% off, and misses). The worst was four times too high, in a perfect layer that left its fragments no free site, and 3 more layers gave no value. The 10 chances that a precursor reacts at a collision were 4.2 decades off, too high in 8, which misses, and is no better than guessing one value for all (rev-vdW-DF2 was 4.0 decades off, too high in 8, and misses). About half of those references are our estimates from the dose that saturates a face, whereas the calculation is for its best site. The 12 chances that H₂ or CH₄ reacts at a collision with a metal were 1.6 decades off, too high in 12, which passes (rev-vdW-DF2 was 1.0 decades off, too high in 10, and passes). The 43 full layers' densities were 27% off, which misses. On metals the outcome was right for 42 of 43 molecules that react on heating, and 18 of 27 that leave whole, which misses. Another 5 of its slowest cases hadn't ended. No rate was checked for a precursor of Mo, Ru or Hf, on a native oxide, or for any precursor on a layer.", "The layer is one packing in a small periodic cell, on an ideal slab, and a missing molecule repeats in every cell. A real layer has a range of gaps, and boundaries and dirt, and can spread aside to make room. A co-reactant can also change it, as by hydrolysing a silane's remaining ligands. So these numbers don't say whether a real film grows. No barrier in a layer has been checked against a measurement.", "Forty cases on layers were searched again, from another seed and with twice the effort. In r²SCAN+rVV10, 76 bound states moved by 0.06 eV on average (5% of the binding), and three were lower by 0.2 to 0.9 eV. 126 reactions' tops moved by 0.15 eV (13% of their mean distance from the gas's level): 12 were lower by 0.2 to 1.3 eV, and 14 higher by 0.2 to 1.0. So the fastest rate at 250 °C moved over a hundredfold on 17 of 75 faces. Both searches share their potentials and their rules for sites, and can miss the same path.", "Outside the rates, energies are electronic ones, extrapolated to no smearing, with no zero-point, thermal or entropy terms and no spin–orbit coupling. They hold for this slab and coverage, and the slab's size wasn't varied for this case.", "These are calculated steps on ideal slabs, and no forecast of whether or where a film grows, even where the methods agree. A rule that we built on such steps called 22 of 50 published cases of selective deposition rightly (44%), where always saying “no selectivity” gets 25."], "on_the_full_layer": {"the_layer_alone": {"room_above_the_roomiest_site_Å": 2.6, "work_function_eV": 3.53, "dipole_e_Å": 1.24}, "binding": {"doubts": ["Some of these results are doubtful; see the notes after them."], "value": {"quantity": "adsorption energy of the whole precursor, which is negative where it binds", "eV": {"r²SCAN+rVV10": -1.55, "optB88-vdW": -1.47, "rev-vdW-DF2": -1.24}, "agreement": "The slab's 3 methods with dispersion agree on the sign, and span 0.31 eV, or 20% of r²SCAN+rVV10's value."}, "held_by": "the charge that it has traded with the surface, with no bond or hydrogen bond, going by distances", "shortest_distances_Å": {"its Cl to an inhibitor's H": 2.76}, "height_of_its_Mo_above_the_undisturbed_layer's_highest_heavy_atom_Å": 2.7, "bader_charge_of_the_bound_molecule_e": -0.69, "notes_on_the_results": {"doubts": ["The bound precursor is partly or wholly an ion, with no bond to the face or the layer. Such ions repel, so this binding holds only for about one to a cell, and doesn't show that they would fill the sites. No hybrid checked that transfer of charge, which semilocal functionals tend to overstate."]}}, "reactions": [{"sort": "scission of its Mo–Cl bond", "equation": "MoCl₅ → MoCl₄* + Cl*"}], "not_searched": ["No attack on the inhibitor was searched, since none of the usual sorts suits it and this precursor."], "note_on_the_rates": "They have each molecule wait as the bound ion, whose coverage isn't known. For the gas meeting an empty site, which is an upper limit, the fastest has a log10 rate of -11.8 per site per second at 250 °C in r²SCAN+rVV10.", "rates": {"celsius": [250, 400, 550], "gas_pressure_Pa": 10, "log10_collisions_with_a_site_per_second": [4.1, 4.1, 4.0], "the_whole_molecule": {"vibrations": "estimated", "entropy_of_adsorption_J_per_mol_K_at_400_C_and_1_bar": -172, "desorption": {"log10_prefactor_per_second_at_400_C": 16.8, "arrhenius_activation_energy_eV_at_400_C": {"r²SCAN+rVV10": 1.41, "rev-vdW-DF2": 1.09, "optB88-vdW": 1.32}, "log10_rate_constant_per_second": {"r²SCAN+rVV10": [3.2, 6.3, 8.2], "rev-vdW-DF2": [6.3, 8.7, 10.2], "optB88-vdW": [4.1, 6.9, 8.7], "spread": [3.1, 2.4, 2.0]}}, "log10_share_of_sites_taken_if_it_did_not_react": {"r²SCAN+rVV10": [-0.1, -2.2, -4.2], "rev-vdW-DF2": [-2.2, -4.6, -6.1], "optB88-vdW": [-0.3, -2.9, -4.7], "spread": [2.1, 2.4, 1.9]}}, "reactions": [{"equation": "MoCl₅ → MoCl₄* + Cl*"}]}}, "on_the_layer_with_one_molecule_missing": {"the_layer_alone": {"room_above_the_roomiest_site_Å": 3.5, "work_function_eV": 3.66, "dipole_e_Å": 1.14}, "binding": {"value": {"quantity": "adsorption energy of the whole precursor, which is negative where it binds", "eV": {"r²SCAN+rVV10": -4.89, "optB88-vdW": -4.21, "rev-vdW-DF2": -4.35}, "agreement": "The slab's 3 methods with dispersion agree on the sign, and span 0.68 eV, or 14% of r²SCAN+rVV10's value."}, "held_by": "bonding of its Mo to the face's W and bonding of its Cl to the face's W", "shortest_distances_Å": {"its Cl to the face's W": 2.44, "its Mo to the face's W": 2.58}, "height_of_its_Mo_above_the_undisturbed_layer's_highest_heavy_atom_Å": -2.0, "bader_charge_of_the_bound_molecule_e": -1.96}, "reactions": [{"sort": "scission of its Mo–Cl bond", "equation": "MoCl₅ → MoCl₄* + Cl*", "outcome": "Its products didn't keep their bonds as DFT relaxed them."}, {"sort": "the reaction of a pose as DFT relaxed it", "equation": "MoCl₅ → its products* (Mo–Cl parted)"}], "not_searched": ["No further reaction was searched, since in the learned potential the precursor reacts freely with the face itself."], "note_on_the_rates": "The bound precursor hardly leaves at these temperatures, so its metal is taken up however slowly it then reacts.", "rates": {"celsius": [250, 400, 550], "gas_pressure_Pa": 10, "log10_collisions_with_a_site_per_second": [4.1, 4.1, 4.0], "the_whole_molecule": {"vibrations": "estimated", "entropy_of_adsorption_J_per_mol_K_at_400_C_and_1_bar": -207, "desorption": {"log10_prefactor_per_second_at_400_C": 18.7, "arrhenius_activation_energy_eV_at_400_C": {"r²SCAN+rVV10": 4.81, "rev-vdW-DF2": 4.26, "optB88-vdW": 4.13}, "log10_rate_constant_per_second": {"r²SCAN+rVV10": [-27.7, -17.3, -10.8], "rev-vdW-DF2": [-22.4, -13.3, -7.4], "optB88-vdW": [-21.1, -12.2, -6.6], "spread": [6.6, 5.1, 4.2]}}, "log10_share_of_sites_taken_if_it_did_not_react": {"r²SCAN+rVV10": [0.0, 0.0, 0.0], "rev-vdW-DF2": [0.0, 0.0, 0.0], "optB88-vdW": [0.0, 0.0, 0.0], "spread": [0.0, 0.0, 0.0]}}, "reactions": [{"equation": "MoCl₅ → its products* (Mo–Cl parted)"}]}}, "run_times": ["annealing of the layer with the learned potential PET-MAD and D3(BJ), 2 runs (144 to 159 atoms): 554 to 580 s each on 16 vCPUs (AMD EPYC).", "search for the precursor's poses on the layer with the learned potential PET-MAD and D3(BJ), 2 runs (150 to 165 atoms): 819 to 821 s each on 16 vCPUs (AMD EPYC).", "search for the precursor's reaction in the layer with the learned potential PET-MAD and D3(BJ), 2 runs (150 to 165 atoms): 2,684 to 4,297 s each on 16 vCPUs (AMD EPYC).", "r²SCAN+rVV10 relaxation of a molecule in the DFT code, with the learned potential PET-MAD choosing the steps (6 atoms): 102 s on 8 vCPUs (AMD EPYC).", "r²SCAN+rVV10 single point of a molecule in the DFT code, with a search for lower electronic states (6 atoms): 49 s on 8 vCPUs (AMD EPYC).", "r²SCAN+rVV10 relaxation, with the learned potential PET-MAD choosing the steps, 8 runs (150 to 165 atoms): 525 to 1,434 s each on 32 vCPUs (AMD EPYC, Intel Xeon).", "anneals by molecular dynamics, and relaxations with a learned potential, and not DFT, 3 runs (150 to 165 atoms): 54 to 166 s each on one shared H100.", "r²SCAN+rVV10 single point, with a search for lower electronic states, 7 runs (150 to 165 atoms): 285 to 808 s each on 32 vCPUs (AMD EPYC, Intel Xeon).", "r²SCAN+rVV10 relaxation, with the learned potential PET-MAD choosing the steps, 3 runs (144 to 159 atoms): 75 to 792 s each on 16 vCPUs (AMD EPYC).", "r²SCAN+rVV10 single point, with a search for lower electronic states, 2 runs (144 to 159 atoms): 962 to 1,134 s each on 16 vCPUs (AMD EPYC).", "r²SCAN+rVV10 search for a saddle in the DFT code, with the learned potential PET-MAD choosing the steps, 2 runs (165 atoms): 1,341 to 1,671 s each on 32 vCPUs (AMD EPYC, Intel Xeon).", "r²SCAN+rVV10 held relaxation, with the learned potential PET-MAD choosing the steps (165 atoms): 578 s on 32 vCPUs (AMD EPYC).", "rev-vdW-DF2 single point, with a search for lower electronic states, 2 runs (144 to 159 atoms): 477 to 654 s each on 16 vCPUs (AMD EPYC).", "optB88-vdW single point, with a search for lower electronic states, 2 runs (144 to 159 atoms): 530 to 550 s each on 16 vCPUs (AMD EPYC).", "rev-vdW-DF2 single point of a molecule in the DFT code, with a search for lower electronic states (6 atoms): 35 s on 8 vCPUs (AMD EPYC).", "optB88-vdW single point of a molecule in the DFT code, with a search for lower electronic states (6 atoms): 52 s on 8 vCPUs (AMD EPYC).", "rev-vdW-DF2 single point, with a search for lower electronic states, 6 runs (150 to 165 atoms): 247 to 355 s each on 32 vCPUs (AMD EPYC, Intel Xeon).", "optB88-vdW single point, with a search for lower electronic states, 6 runs (150 to 165 atoms): 219 to 479 s each on 32 vCPUs (AMD EPYC, Intel Xeon)."]}